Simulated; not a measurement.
{"formula": "Zn4Te3Se", "space_group": "P-43m", "property": "lattice thermal conductivity", "of": {"temperature_K": 300}, "method": {"name": "the phonons' Boltzmann equation with three-phonon, four-phonon and isotope scattering, and wave-like tunnelling between branches, on forces from r²SCAN+rVV10", "program": "The DFT code, phono3py 4.13 and FourPhonon 1.3, with our own scripts for the force constants", "known_error": "In our test of r²SCAN near 300 K on 44 crystals that are bonded in three dimensions, it lay typically 13% above single crystals' measured values and 50% above polycrystals', and one in ten was off by a factor of 2."}, "notes": ["The conductivity is the ordered model's. Scattering by disorder is left out, so the disordered alloy's may be several times lower, above all where it mixes unlike masses.", "The conductivity is a mean over directions, for the perfect lattice as it is at 0 K, whether or not that survives to this temperature.", "The force constants were fitted to the forces in 78 randomly displaced supercells, with Born charges found by perturbation theory with r²SCAN.", "The strongest bonds set the cubic forces' share, which says little of a loosely held atom.", "The carriers' medians are weighted by the heat that each mode carries, and that of the free path needn't be the product of the other two. These medians follow whichever modes still carry the heat, so more scattering can raise them.", "Branches are counted from the lowest at each wavevector.", "The phonons' mesh has 1,331 wavevectors, and a listed mode's share of the heat is that of all its equivalent wavevectors together. The modes nearest Γ also stand for the longer waves that the mesh misses, so their shares, and those of the lowest frequencies, depend on the mesh. The four-phonon rates are sampled at random, so the lifetime and share of a mode that is scattered mostly that way can be far off.", "Tunnelling between branches is in the conductivity, and is left out of the shares of the heat and of the medians. Tunnelling isn't calculated again for any figure in grains, with one isotope or without four-phonon scattering.", "The grains' walls are taken to scatter every phonon.", "Wavevectors q are in the reciprocal axes of the conventional cell.", "The values leave out spin–orbit coupling.", "The remaining notes are on the crystal's structure and ground state.", "The gap in r²SCAN+rVV10 is typically 20 to 30% too narrow, by our tests.", "With spin–orbit coupling a gap in r²SCAN+rVV10 is usually too narrow, so it needn't be nearer the real one than the gap without."], "values": {"conductivity_W_per_m_K": 13, "isotopically_pure_conductivity_W_per_m_K": 14, "conductivity_in_100_nm_grains_W_per_m_K": 5.6, "lattice_thermal_diffusivity_mm2_per_s": 9.0, "isochoric_heat_capacity_MJ_per_m3_K": 1.49, "heat_carriers": {"median_free_path_nm": 210, "median_speed_km_per_s": 2.1, "median_lifetime_ps": 110, "percent_of_heat_capacity_that_carries_half_the_heat": 1.2}, "frequency_below_which_heat_is_carried_cm-1": {"50%": 34, "90%": 81}, "percent_of_heat_by_frequency_cm-1": {"0 to 20": 18, "20 to 30": 22, "30 to 40": 18, "40 to 50": 13, "50 to 60": 9, "60 to 70": 6, "70 to 80": 3, "80 to 90": 2, "90 to 100": 3, "over 100": 5}, "percent_of_heat_by_branch": {"1": 30, "2": 25, "3": 21, "4": 2, "5": 2, "6": 3, "7 to 24": 16}, "modes_that_carry_the_most_heat": [{"branch": 3, "at": "q = (1/11, 1/11, 0)", "equivalent_wavevectors": 12, "frequency_cm-1": 29, "speed_km_per_s": 3.9, "lifetime_ps": 200, "percent_of_heat": 6.5}, {"branch": 3, "at": "q = (1/11, 0, 0)", "equivalent_wavevectors": 6, "frequency_cm-1": 19, "speed_km_per_s": 3.7, "lifetime_ps": 270, "percent_of_heat": 4.5}, {"branch": 1, "at": "q = (1/11, 0, 0)", "equivalent_wavevectors": 6, "frequency_cm-1": 12, "speed_km_per_s": 2.4, "lifetime_ps": 540, "percent_of_heat": 3.7}, {"branch": 2, "at": "q = (1/11, 0, 0)", "equivalent_wavevectors": 6, "frequency_cm-1": 12, "speed_km_per_s": 2.4, "lifetime_ps": 540, "percent_of_heat": 3.7}, {"branch": 1, "at": "q = (2/11, 1/11, 0)", "equivalent_wavevectors": 24, "frequency_cm-1": 21, "speed_km_per_s": 2.2, "lifetime_ps": 200, "percent_of_heat": 3.3}, {"branch": 2, "at": "q = (2/11, 1/11, 0)", "equivalent_wavevectors": 24, "frequency_cm-1": 28, "speed_km_per_s": 2.2, "lifetime_ps": 160, "percent_of_heat": 2.6}, {"branch": 1, "at": "q = (2/11, 1/11, 1/11)", "equivalent_wavevectors": 24, "frequency_cm-1": 24, "speed_km_per_s": 2.0, "lifetime_ps": 200, "percent_of_heat": 2.6}, {"branch": 1, "at": "q = (3/11, 2/11, 1/11)", "equivalent_wavevectors": 48, "frequency_cm-1": 32, "speed_km_per_s": 1.7, "lifetime_ps": 150, "percent_of_heat": 2.5}], "heat_capacity_weighted_anharmonic_linewidth_percent_of_frequency": 1.0, "cubic_forces_at_classical_thermal_displacements_percent_of_harmonic": 21, "four_phonon_percent_of_heat_carrying_phonons_scattering": 18, "tunnelling_percent_of_conductivity": 2}, "structure": {"cell": {"a": 5.974}, "sites": [["Zn", "4e", 0.2406, 0.2406, 0.2406], ["Te", "3c", 0, 0.5, 0.5], ["Se", "1a", 0, 0, 0]], "relaxed_in": "r²SCAN+rVV10", "starting_structure": "an ordered model of a disordered alloy, made by putting other elements into a structure from the Materials Project or the Crystallography Open Database and relaxing it with the learned potential PET-OMat"}, "ground_state": {"method": "r²SCAN+rVV10", "program": "dft", "energy_above_hull_meV_per_atom": 18, "magnetic_order": "none"}, "notes_on_the_results": {"notes": ["The conductivity would be 23% higher without four-phonon scattering, and 1% lower in the relaxation-time approximation.", "Our own correction for the longest sound waves, which phono3py's mesh samples poorly, gives 10% of the conductivity.", "A separate calculation of its harmonic spectrum, by frozen waves, found no imaginary mode at its own wavevectors."]}, "run_times": {"this_property": ["Drawing of randomly displaced supercells: 1 s on 4 vCPUs (Intel Xeon).", "r²SCAN+rVV10 single point, 56 runs: from 6 s (32 atoms, 2×2×2 k-mesh) to 25 s (40 atoms, 18 k-points) on 16 vCPUs (AMD EPYC), summing to 10 min.", "r²SCAN+rVV10 single point, 26 runs: from 11 s (24 atoms, 2×2×2 k-mesh) to 25 s (32 atoms, 6 k-points) on 4 vCPUs (AMD EPYC), summing to 7.9 min.", "r²SCAN DFPT permittivity and Born charges with their ground state (8 atoms, 5×5×5 k-mesh, 5×5×5 k-mesh for the density and further k-points of its own for the field's response): 55 s on 4 vCPUs (AMD EPYC).", "phono3py and FourPhonon, phonon Boltzmann transport with three-phonon scattering and randomly sampled four-phonon processes, after a fit of force constants to given forces (8 atoms, 1,331 three-phonon q-points): 60 s on 16 vCPUs (Intel Xeon).", "Together these used 3.6 vCPU-hours."]}}